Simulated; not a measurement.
{"material": "amorphous Nd₀.₇Y₀.₃O₁.₅ on 4H-SiC", "family": "amorphous insulators on GaN and silicon carbide", "design": {"channel": "4H-SiC", "host": "Nd", "guest": "Y", "share": 0.3, "nitrogen": 0}, "what": "band alignment of amorphous Nd₀.₇Y₀.₃O₁.₅ on 4H-SiC(0001)", "method": "The line-up is the mean of 10 stacks in r²SCAN, and the insulator's edges are the median of 6 vibrating cells in dielectric-dependent PBE0. All were quenched with the learned potential PET-MAD. The channel's edges are HSE06's, with spin–orbit coupling. The code is our DFT code, but for the channel's lattice and spin–orbit shift and the permittivity, which are VASP's. The interfaces are abrupt, with no interlayer. A stack has a gap if r²SCAN gives it over 0.3 eV at its one k-point. The others are averaged in, and the barriers are unsound if they are the majority. The optical permittivity is from r²SCAN in VASP.", "check_against_measurements": {"summary": "Barriers for holes were compared with 18 photoemission values from three groups, mostly of simple oxides on GaN. A change of insulator within one group's values was 0.63 eV off, against 1.03 eV for predicting no change, but among the metal oxides alone it was hardly better than predicting no change. Barriers for electrons failed the same check (1.6 eV off, no better than no change), and oxynitrides, the interface's own dipole and the other properties are unchecked.", "properties": {"barrier for holes": {"bar": "missed, with an error in a change of 0.63 eV, where 0.5 was allowed and predicting no change gives 1.03", "least_change_taken_as_resolved": "0.65 eV"}}, "failed": {"barrier for electrons": "an error in a change of 1.63 eV, against a bar of 0.50 and 1.60 for predicting no change"}}, "known_limit": "Against 12 measured cases on GaN and SiC, ten of this method's conduction edges were within about 0.8 eV, as often high as low. MgO's was about 3 eV too low, and that of an oxide of Al and Ti 1.5 eV too high. So a change in the barrier for electrons between insulators was no better than predicting none. Where our DFT code holds a lanthanide's 4f shell in the core, it uses pslibrary's PAW files with an added f projector. That projector was set by agreement with VASP, so a repeat in VASP isn't wholly independent.", "caveats": ["The learned potential treated Nd as La. DFT has Nd with its 4f shell in the core, so the edges leave out any 4f levels.", "By our own rule, a cell is partly crystallised if its cations' strongest Bragg peak is over half a perfect crystal's. Glassy ones have 0.15 to 0.4 of it, and some lie between.", "The hybrid's gaps of these glasses can miss those of real films by about 2 eV either way. Silica's is 9.9 eV against a measured 8.9 (Afanas'ev and Stesmans, 2000), and MgO's barriers on GaN are 2.3 eV for holes and 0.1 for electrons, against a measured 1.2 and 2.8 (Supardan and colleagues, 2019)."], "caution": "Some of these results are doubtful; see the notes after them.", "percent_of_stacks_with_a_gap": 100.0, "channel_gap_ev": 3.137, "values": {"electron_barrier_ev": -0.101, "hole_barrier_ev": 2.034, "insulator_gap_ev": 5.071, "density_g_cm3": 6.015, "optical_permittivity": 3.957}, "standard_errors_of_sampling": {"electron_barrier_ev": 0.101, "hole_barrier_ev": 0.085, "insulator_gap_ev": 0.089, "density_g_cm3": 0.071, "optical_permittivity": 0.043}, "partly_crystallised_but_counted_with_the_rest": {"stacks": "5 of 10", "cells_of_the_glass": "1 of 6"}, "definitions": "The barrier for holes is the channel's valence edge less the insulator's, and that for electrons is the insulator's conduction edge less the channel's. By our own rule, the glass's valence edge passes over one filled level for every 20 anions, which in oxides usually puts it 0.2 to 0.7 eV under the highest, and with nitrogen can put it further. Its conduction edge passes over up to as many empty levels that are spread over fewer than ten atoms.", "notes_on_the_results": {"caveats": ["Half or more of this design's stacks partly crystallised, so its mean barriers aren't those of a wholly amorphous insulator."]}, "run_times": ["r²SCAN and HSE06 on the channel's crystal in our DFT code (8 atoms): 8 s on 16 vCPUs (Intel Xeon).", "melt, quench and vibrations of the glass with PET-MAD, 6 runs (100 atoms): 1,674 to 1,857 s each on 4 vCPUs (AMD EPYC).", "r²SCAN relaxation of the glass in our DFT code, 6 runs (100 atoms): 216 to 1,035 s each on 16 vCPUs (Intel Xeon).", "levels of the glass in our DFT code, once with HSE06 and twice with dielectric-dependent PBE0, 6 runs (100 atoms): 353 to 1,358 s each on 16 vCPUs (Intel Xeon).", "melt and quench of the insulator on the channel with PET-MAD, 10 runs (270 atoms): 1,074 to 1,555 s each on 16 vCPUs (AMD EPYC).", "r²SCAN relaxation of the stack in our DFT code, 10 runs (366 atoms): 333 to 855 s each on 16 vCPUs (Intel Xeon)."]}